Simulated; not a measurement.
{"material": "amorphous Ge₂₂Ag₁₈Te₆₀", "family": "selector and phase-change alloys", "design": {"base": "Te", "second": "Ag", "second_percent": 18, "third": "Ge", "third_percent": 22, "fourth": null, "fourth_percent": 0}, "nominal_atomic_percent": {"Ag": 18.0, "Ge": 22.0, "Te": 60.0}, "method": "One cell of this glass, which learned potentials quenched from the melt and DFT then relaxed. One cell's values scatter about the glass's. The melts were cooled under a load, which was chosen to bring six trial glasses near their measured densities. So fast a quench leaves more disorder than a real glass has, and the composition may really crystallise or unmix. VASP then calculated the cells in r²SCAN+rVV10 at one k-point, without spin. A cell counts as relaxed if no force is over 0.15 eV/Å. A learned potential proposes how the ions follow a strain or a field, and directions in which it slides are pinned. That can leave one cell's modulus a fifth too high. The moduli are Voigt's averages, an upper bound. Neighbours are counted within 0.4 Å of the sum of their covalent radii but not across four-membered rings, and their means are over the atoms. The mean bond length averages each kind of bond's median. The formation energy is from the elements' crystals and molecules, whose runs had their own cutoff and k-meshes, with no correction. The electrons' responses are plain r²SCAN's. The spectrum is of independent electrons on a finer mesh, with the empty bands raised by HSE06's shift. Tauc's line is fitted where α is 100,000 to 400,000 per cm. The index is at 1550 nm, from that spectrum alone. The index leaves out the defects' absorption, below the Tauc gap or under 0.25 eV in r²SCAN. A nearly gapless cell's index can be a fifth from the others'.", "check_against_measurements": {"summary": "Against measurements on chalcogenide films and glasses, this method's mean error, and its root-mean-square error in a change, were: density 3% low and 4% (32 cases, and 1 with no value); Young's modulus 14% low and 20% (32 cases); index 7% high and 11% (18 cases); dielectric constant κ 4% high and 24% (8 cases, and 2 with no value); Tauc gap 22% low and 29% (27 cases). Over amorphous materials of all sorts, they were 1% high and 2% for 50 bond lengths, and 1% high and 13% for 53 coordination numbers. Between like materials the Tauc gap did no better than predicting no change. There were too few cases to judge dielectric constant κ. No formation energy or thermal conductivity was compared.", "properties": {"density": {"bar": "met", "least_change_taken_as_resolved": "10%"}, "Young's modulus": {"bar": "missed, with an error in a change of 20%, against a bar of 13% and 44% for predicting no change", "least_change_taken_as_resolved": "22%"}, "refractive index": {"bar": "missed, with an error in a change of 11%, against a bar of 3.5% and 22% for predicting no change", "least_change_taken_as_resolved": "13%"}, "mean bond length": {"bar": "missed, with an error in a change of 2.7% among films, against a bar of 2% and 22% for predicting no change", "least_change_taken_as_resolved": "4%"}, "mean coordination number": {"bar": "missed, with an error in a change of 13% (15% among films), against a bar of 10% and 69% for predicting no change", "least_change_taken_as_resolved": "17%"}}, "failed": {"Tauc gap, between like materials": "an error in a change of 29%, against a bar of 9% and 24% for predicting no change"}}, "atoms_in_the_cell": {"Ag": 18, "Ge": 22, "Te": 60}, "density_g_per_cm3": 6.202, "youngs_modulus_gpa": 30.321, "mean_coordination": 3.56, "mean_bond_length_angstrom": 2.779, "formation_energy_ev_per_atom": 0.038, "bulk_modulus_gpa": 25.267, "shear_modulus_gpa": 11.662, "failures": [], "structure_from_the_learned_potential": {"cubic_cell_side_angstrom": 14.259, "positions_angstrom": {"Ag": [[1.301, 5.529, 4.703], [9.494, 4.688, 10.182], [8.436, 10.068, 7.226], [9.528, 3.011, 7.872], [10.816, 6.595, 2.865], [6.425, 6.669, 3.056], [3.233, 12.905, 7.773], [10.642, 1.631, 1.891], [7.507, 13.765, 11.231], [6.549, 14.17, 0.706], [5.163, 11.814, 14.163], [13.545, 1.688, 10.197], [6.274, 6.258, 11.653], [12.278, 11.824, 10.653], [13.615, 5.795, 0.164], [11.813, 6.526, 7.051], [6.305, 0.207, 3.648], [4.042, 1.569, 0.426]], "Ge": [[3.461, 0.708, 11.621], [5.288, 9.043, 8.764], [2.215, 7.023, 1.341], [7.37, 10.033, 11.783], [5.781, 1.112, 7.611], [11.818, 9.148, 6.397], [1.905, 10.454, 10.488], [7.479, 8.695, 1.865], [3.979, 5.706, 9.039], [1.751, 4.795, 8.659], [13.029, 12.109, 0.709], [13.814, 8.333, 14.244], [11.603, 7.732, 9.367], [8.704, 3.688, 14.233], [13.489, 2.203, 7.359], [0.206, 12.11, 4.444], [13.988, 12.826, 7.589], [5.207, 3.959, 0.799], [8.303, 12.877, 7.018], [12.323, 2.796, 5.181], [11.798, 3.317, 12.837], [11.254, 10.499, 2.14]], "Te": [[1.205, 13.061, 13.615], [3.88, 7.717, 10.728], [11.276, 0.121, 10.01], [10.806, 10.204, 8.724], [2.035, 9.152, 13.947], [8.598, 5.537, 4.19], [4.974, 6.751, 6.783], [10.494, 6.872, 11.622], [6.014, 9.222, 13.89], [14.101, 8.302, 10.237], [14.185, 10.409, 6.456], [9.976, 8.396, 1.001], [0.54, 12.848, 10.067], [13.462, 1.341, 13.166], [3.53, 1.107, 8.934], [8.899, 14.114, 4.629], [12.424, 10.286, 13.036], [10.292, 10.462, 4.71], [5.973, 11.518, 10.086], [9.22, 11.849, 12.237], [0.346, 4.308, 2.258], [2.268, 14.135, 1.704], [7.527, 5.153, 8.21], [3.834, 12.237, 11.825], [9.661, 2.565, 5.14], [9.038, 6.993, 6.476], [0.544, 6.985, 7.879], [1.758, 3.368, 14.223], [5.547, 3.98, 10.201], [6.235, 9.727, 5.634], [7.923, 8.035, 10.268], [2.962, 10.253, 8.046], [7.85, 2.159, 1.874], [8.73, 12.296, 0.688], [7.171, 10.994, 3.312], [11.071, 4.333, 0.909], [4.235, 2.036, 4.092], [4.656, 12.463, 2.447], [7.142, 5.753, 14.24], [4.311, 4.741, 3.227], [5.655, 13.129, 6.281], [11.967, 4.093, 8.529], [9.396, 2.546, 11.953], [4.165, 8.206, 2.866], [2.692, 7.818, 5.291], [11.211, 14.017, 14.083], [11.528, 13.824, 7.28], [12.113, 13.191, 4.022], [1.37, 13.993, 5.855], [5.915, 1.324, 12.556], [8.089, 0.787, 8.791], [13.059, 5.344, 11.761], [5.89, 3.226, 6.13], [1.341, 3.425, 10.792], [3.441, 5.53, 13.669], [13.205, 1.441, 3.079], [1.295, 10.75, 2.504], [13.449, 8.869, 2.722], [1.607, 3.421, 6.505], [12.658, 5.399, 4.566]]}}, "structure_relaxed_by_dft": {"cubic_cell_side_angstrom": 14.418, "positions_angstrom": {"Ag": [[1.206, 5.438, 4.782], [9.651, 4.791, 10.375], [8.506, 9.838, 7.014], [9.547, 3.106, 7.972], [10.832, 6.698, 2.954], [6.486, 7.356, 3.861], [3.141, 13.048, 8.027], [10.812, 1.681, 1.81], [7.499, 13.917, 11.244], [6.593, 14.414, 0.762], [5.228, 11.992, 14.288], [14.054, 1.235, 10.487], [6.393, 6.222, 11.875], [12.454, 11.828, 10.624], [13.986, 5.914, 0.184], [12.087, 6.504, 7.043], [6.388, 0.133, 3.703], [4.296, 1.69, 0.704]], "Ge": [[3.56, 0.759, 11.893], [5.368, 9.161, 8.744], [2.018, 7.106, 0.9], [7.381, 10.184, 11.947], [5.761, 1.079, 7.69], [11.941, 9.255, 6.466], [2.125, 10.194, 10.391], [7.551, 8.723, 1.876], [3.929, 5.783, 9.094], [1.696, 4.83, 8.615], [13.106, 12.215, 0.7], [13.894, 8.502, 14.192], [11.712, 7.836, 9.426], [8.851, 3.782, 14.4], [13.504, 2.246, 7.471], [0.09, 12.263, 4.521], [14.13, 13.107, 7.689], [5.409, 4.198, 0.872], [8.401, 13.065, 7.165], [12.384, 2.868, 5.232], [12.016, 3.199, 13.011], [11.379, 10.615, 2.158]], "Te": [[1.354, 13.168, 13.988], [3.868, 7.879, 10.755], [11.492, 0.074, 10.233], [10.804, 10.319, 8.734], [1.942, 9.366, 13.899], [8.629, 5.736, 4.341], [4.98, 6.77, 6.849], [10.352, 7.169, 11.722], [6.075, 9.369, 14.06], [14.333, 8.318, 10.315], [14.256, 10.67, 6.638], [10.116, 8.496, 1.022], [0.611, 12.88, 10.109], [13.758, 1.254, 13.456], [3.553, 1.109, 9.156], [8.959, 14.406, 4.786], [12.409, 10.497, 13.143], [10.431, 10.645, 4.763], [5.91, 11.591, 10.257], [9.216, 12.037, 12.348], [0.524, 4.276, 2.239], [2.416, 14.271, 1.879], [7.612, 5.256, 8.411], [3.752, 12.451, 12.073], [9.683, 2.73, 5.226], [9.264, 6.968, 6.711], [0.475, 7.034, 7.866], [2.049, 3.267, 0.018], [5.488, 4.125, 10.336], [6.271, 9.829, 5.389], [7.989, 8.067, 10.449], [3.101, 10.313, 7.861], [8.048, 2.204, 1.884], [8.724, 12.603, 0.618], [7.429, 11.126, 3.15], [11.286, 4.483, 0.786], [4.419, 2.073, 3.982], [4.802, 12.564, 2.456], [7.384, 5.935, 14.416], [4.549, 5.043, 3.282], [5.696, 13.192, 6.476], [12.029, 4.129, 8.666], [9.531, 2.628, 12.11], [3.909, 7.982, 2.774], [2.554, 7.724, 5.329], [11.383, 14.158, 14.222], [11.636, 14.15, 7.49], [12.134, 13.461, 4.093], [1.473, 14.077, 5.879], [6.028, 1.306, 12.756], [8.093, 0.852, 8.87], [13.427, 5.172, 11.936], [5.911, 3.146, 6.108], [1.144, 3.557, 10.884], [3.579, 5.571, 13.735], [13.275, 1.5, 3.124], [1.324, 10.699, 2.832], [13.545, 8.939, 2.63], [1.618, 3.347, 6.529], [12.785, 5.416, 4.482]]}}, "run_times": ["melt and quench on the learned potential PET-MAD-S 1.6 (with VASP's single points, to correct its pressure), 6 runs (100 atoms): 3,994 to 6,796 s each on 4 vCPUs (AMD EPYC, Intel Xeon).", "r²SCAN+rVV10 relaxation in VASP, 6 runs (100 atoms): 884 to 4,299 s each on 16 vCPUs (AMD EPYC, Intel Xeon).", "a step, with no result, 4 runs: 96 to 17,675 s each on 16 vCPUs (AMD EPYC).", "r²SCAN+rVV10 elastic constants in VASP, 6 runs (100 atoms): 974 to 2,059 s each on 16 vCPUs (AMD EPYC, Intel Xeon).", "HSE06 levels in VASP, 4 runs (100 atoms): 255 to 358 s each on 16 vCPUs (AMD EPYC, Intel Xeon).", "r²SCAN optical spectrum in VASP, 4 runs (100 atoms): 638 to 1,189 s each on 16 vCPUs (AMD EPYC, Intel Xeon)."]}